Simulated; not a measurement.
{"step": "RuO* → Ru* + O*", "face": "Ru(10-11)", "about": "Part of a network of reactions for the thermal atomic layer deposition of Ru on itself. The slab was cut from the crystal at rev-vdW-DF2's lattice (a = 2.711, c = 4.276 Å), and is 6.5 Å thick, with its lowest 50% of atoms held. In rev-vdW-DF2 its surface energy is 10% above that of the lowest face that was tried, (0001). In rev-vdW-DF2's tests of this slab with Cl, CO and an adatom, a finer k-mesh than the energies' moved an energy of adsorption by up to 0.02 eV (1.0%), a wider cell (where the site was the same) by 0.008 eV (0.4%), and more held layers by 0.09 eV (4.8%), where the percentages are of those energies' mean size.", "method": "Plane-wave PAW DFT in our DFT code. rev-vdW-DF2 made the structures and vibrations, from starts that learned potentials proposed, and r²SCAN+rVV10, optB88-vdW and RPBE are single points on those structures. optB88-vdW is close kin to rev-vdW-DF2, so their agreement shows little, and RPBE has no dispersion, so it binds large fragments too weakly. A star marks what is adsorbed. Each fragment is alone in its cell on a clean face, where a film that grows is crowded and rough. Energies are electronic, with no zero-point energy unless they say so. The slab is Ru56, with its lowest 28 atoms held, in a cell of 0.93 nm² by 20 Å, with a dipole correction. Its k-mesh is 2×2 shifted for structures and 3×3 for energies, which are extrapolated from a Gaussian smearing of 0.2 eV. Each energy had a search for lower electronic states. rev-vdW-DF2's also tested for a magnet, and the other methods have spin only where it found one. Wavenumbers are with the slab held still, so by the reduced mass the stretch of a bond to one of its atoms is too low, by up to about half where that atom is much the lighter. Reactants and products are each at their lowest found, and apart, from runs that aren't among those timed here. Atoms count as bonded within 1.22 times the sum of their covalent radii plus 0.1 Å, and hollows of different stacking aren't told apart.", "search": "The learned potential PET-MAD began 18 scans and 40 guesses with the bonds half made, and refined the lowest, which it also tried at 24 other places. Another learned potential climbed from 32 copies of the lowest tops. DFT tried 3 of the lowest paths, and a lower one may exist. Moves between sites and conformers are taken to be faster than the step. One calculator jumped between all these structures, which is the likely cause of any warning on its trajectory's energy.", "known_errors": ["Against 15 barriers of small molecules on Ru, Rh, Ir and NiAl, derived from measurements (three are those of functionals that match molecular beams, one of them RPBE), the mean absolute error was 0.41 eV (46% of the mean size) in rev-vdW-DF2, 0.50 (55%) in r²SCAN+rVV10, 0.35 (39%) in optB88-vdW and 0.16 (18%) in RPBE. On average rev-vdW-DF2 put the 7 from the gas 0.56 eV (77%) too low, the 5 splittings on the surface 0.29 eV (31%) too low and the 3 recombinations 0.28 eV (22%) too high. In rev-vdW-DF2, 29 differences between them of over 0.2 eV (0.87 on average) were 58% off, and 86% had the right sign. So rev-vdW-DF2 missed our pass mark (0.2 eV and 25%, with differences under 50% off and 85% right in sign). RPBE met it. Trends between faces are barely tested. No measured case had a halogen, a precursor or a large ligand, or was on Mo or a silicide.", "In all 26 whole reactions that were checked against tabulated enthalpies (of metal halides, carbonyls and RuO₄), all four methods put the way from the gaseous precursor to the film too far uphill, by a mean 1.6 to 1.9 eV a molecule (47% to 57% of the mean size). Their spread doesn't show this error, and how it's shared among the steps is unknown.", "A random 162 steps were searched again on PET-MAD alone, about three times as hard and from another seed. In rev-vdW-DF2 its top was over 0.1 eV lower (about 14% of a typical barrier) in 24, and that much higher in 11. Only 10 of the lower ones were converged saddles that lead to the products, and those were at most 0.5 eV lower.", "As a test of the program alone, VASP made r²SCAN+rVV10 single points on the same structures for 1099 steps of smaller fragments without spin. Its barriers differed from our DFT code's by a mean 0.004 eV (0.6% of their mean size), and by at most 0.03."], "outcome": "The top is a saddle that was converged on DFT's forces, with a negative curvature along its mode. DFT relaxations from its two sides gave the structures before and after it. Those could stop at 0.05 eV/Å, so either may be a shelf and no true minimum.", "top_above_the_reactants_eV": {"rev-vdW-DF2": 0.22, "r²SCAN+rVV10": 0.25, "optB88-vdW": 0.21, "RPBE": 0.25, "range": "0.04 eV, 17% of their mean size (0.04 eV without RPBE)"}, "reaction_energy_eV": {"rev-vdW-DF2": -0.28, "r²SCAN+rVV10": -0.23, "optB88-vdW": -0.29, "RPBE": -0.29, "range": "0.06 eV, 22% of their mean size (0.06 eV without RPBE)", "signs": "agree"}, "rates": {"about": "By transition-state theory, at kT/h over the highest in free energy of the top and the two sides, with no tunnelling, diffusion or count of equivalent paths. Where two fragments meet, a constant is per site, and is to be multiplied by both coverages. The adsorbate's atoms vibrate harmonically on a rigid slab, with imaginary modes and those under 50 cm⁻¹ raised to that, which understates the entropy of what is loosely bound.", "°C": [200, 300, 400], "forward": {"rev-vdW-DF2_zero_point_change_to_the_top_eV": -0.02, "rev-vdW-DF2_prefactor_over_the_top_at_300_°C_per_s": "7.8e+12", "log10_rate_constant_per_s": {"rev-vdW-DF2": [10.7, 11.2, 11.4], "r²SCAN+rVV10": [10.4, 10.9, 11.2], "optB88-vdW": [10.8, 11.2, 11.5], "RPBE": [10.4, 10.9, 11.2], "range": [0.4, 0.3, 0.3], "range_without_RPBE": [0.4, 0.3, 0.3]}}, "backward": {"rev-vdW-DF2_zero_point_change_to_the_top_eV": -0.02, "rev-vdW-DF2_prefactor_over_the_top_at_300_°C_per_s": "4.4e+12", "log10_rate_constant_per_s": {"rev-vdW-DF2": [7.4, 8.4, 9.0], "r²SCAN+rVV10": [7.6, 8.5, 9.1], "optB88-vdW": [7.4, 8.3, 9.0], "RPBE": [7.0, 8.0, 8.7], "range": [0.6, 0.5, 0.4], "range_without_RPBE": [0.2, 0.2, 0.1]}}}, "in_rev-vdW-DF2": {"apart": {"RuO*": "Ru to 4 Ru; O to 2 Ru", "Ru*": "Ru to 4 Ru", "O*": "O to 3 Ru"}, "along_the_path": {"before": {"eV_against_the_top_on_the_structures_mesh": -0.18, "parting_Ru1–O2_Å": 1.97, "bonded": "Ru to 4 Ru; O to 2 Ru"}, "top": {"eV_against_the_top_on_the_structures_mesh": 0.0, "parting_Ru1–O2_Å": 2.36, "bonded": "Ru to 4 Ru; O to 3 Ru"}, "after": {"eV_against_the_top_on_the_structures_mesh": -0.08, "parting_Ru1–O2_Å": 2.9, "bonded": "Ru to 4 Ru; O to 3 Ru"}}, "at_the_top": {"bonds_to_the_slab_Å": {"Ru1–Ru(s)": [2.43, 2.43, 2.56, 2.56], "O2–Ru(s)": [2.03, 2.03, 2.24]}, "own_bonds_Å": {"Ru1–O2": 2.36}, "bader_charge_e": -0.75, "bader_charges_e": {"Ru1": 0.12, "O2": -0.87}, "work_function_eV": {"clean": 5.2, "with_it": 4.96}, "d_band_centre_of_the_bonded_atoms_when_clean_eV": -1.38, "largest_move_of_a_slab_atom_Å": 0.11, "wavenumbers_cm-1": "181i 122 133 201 327 502", "structure_Å": "Ru1 0.00 0.00 1.47; O2 -2.36 0.00 1.40; Ru(s) 0.94 1.43 -0.26; Ru(s) 0.94 -1.43 -0.25; Ru(s) -1.67 1.39 0.10; Ru(s) -1.66 -1.39 0.10; Ru(s) -3.89 0.00 -0.24"}}, "run_times": ["a search for a fragment's poses with the learned potential PET-MAD (58 atoms): 75 s on 16 vCPUs (AMD EPYC).", "a search for a step's saddles with the learned potential PET-MAD (58 atoms): 483 s on 16 vCPUs (Intel Xeon).", "rev-vdW-DF2 search for a saddle and its ends in our DFT code, with the learned potential PET-MAD choosing the steps, 2 runs (58 atoms): 189 to 287 s each on 16 vCPUs (AMD EPYC).", "rev-vdW-DF2 relaxation of a slab in our DFT code (56 atoms): 27 s on 16 vCPUs (AMD EPYC).", "rev-vdW-DF2 single point on a slab in our DFT code, with a search for lower electronic states, 3 runs (56 to 58 atoms): 19 to 235 s each on 16 vCPUs (AMD EPYC, Intel Xeon).", "r²SCAN+rVV10 single point on a slab in our DFT code, with a search for lower electronic states, 2 runs (56 to 58 atoms): 122 to 398 s each on 16 vCPUs (AMD EPYC, Intel Xeon).", "optB88-vdW single point on a slab in our DFT code, with a search for lower electronic states, 2 runs (56 to 58 atoms): 26 to 27 s each on 16 vCPUs (AMD EPYC).", "RPBE single point on a slab in our DFT code, with a search for lower electronic states, 2 runs (56 to 58 atoms): 19 to 53 s each on 16 vCPUs (AMD EPYC, Intel Xeon).", "searches for saddles and their ends with a learned potential, and not DFT (58 atoms): 11 s on one shared H100.", "rev-vdW-DF2 force constants of an adsorbate by finite differences in our DFT code (58 atoms): 140 s on 16 vCPUs (Intel Xeon)."]}